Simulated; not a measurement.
{"formula": "MgCd2ZnTe4", "space_group": "I-4", "property": "point defect", "of": {"defect": "Te vacancy"}, "method": {"name": "r²SCAN+rVV10 supercell at one k-point, searched from several starting structures in PBEsol, corrected for its size, and set against HSE06's band edges", "program": "VASP 6.6.1, with our DFT code for the band edges and the permittivity, and pydefect 0.10.1 for the correction", "known_error": "Seven anion vacancies' levels were 0.6 eV from measured ones on average; formation energies were 0.5 eV off for Schottky and Frenkel pairs, nearly all in halides, and a like calculation of neutral oxygen vacancies was 0.8 eV off."}, "notes": ["Charges from +2 to −2 were calculated, in a supercell of 48 atoms whose images lie 11.9 Å apart. There, at one mean-value k-point, away from Γ, VASP relaxed 14 defect structures with PBEsol, and then, with r²SCAN+rVV10, the best at each charge that the defect held. A relaxation stops, often at its first step in the second functional, once it is predicted to gain under 4 meV more in the first or 8 meV in the second, and that gain is counted. One that runs out of steps may have up to 50 meV left. The size correction (after Kumagai and Oba) uses a static permittivity of 9.5 to 9.6 by axis.", "Only the nearest neighbours are listed, so longer bonds may be left out.", "The remaining notes are on the crystal's structure and ground state.", "The gap in r²SCAN+rVV10 is typically 20 to 30% too narrow, by our tests.", "With spin–orbit coupling a gap in r²SCAN+rVV10 is usually too narrow, so it needn't be nearer the real one than the gap without."], "caution": "Some of these results are doubtful; see the notes after them.", "values": {"host_band_gap_eV": 2.14, "stable_charges": [2, 0, -2], "transition_levels": [{"charges": "+2/0", "above_valence_band_eV": 0.83, "below_conduction_band_eV": 1.31}, {"charges": "0/-2", "above_valence_band_eV": 1.93, "below_conduction_band_eV": 0.22}], "formation_energy_with_fermi_level_at_valence_band_top_eV": {"+2": 0.17, "+1": 1.43, "0": 1.83, "-1": 3.88, "-2": 5.68}, "formation_energy_with_fermi_level_in_mid_gap_eV": 1.83, "growth_for_these_energies": {"favours_the_defect": "most", "chemical_potentials_from_elements_at_0_K_eV": {"Te": -1.03}, "in_equilibrium_with": ["the phases into which the crystal would decompose, in its place", "elemental Cd", "solid MgTe from the Materials Project", "solid ZnTe from the Materials Project"]}, "opposite_growth": {"chemical_potentials_from_elements_at_0_K_eV": {"Te": -0.09}, "in_equilibrium_with": ["the phases into which the crystal would decompose, in its place", "solid CdTe from the Materials Project", "solid ZnTe from the Materials Project", "solid MgTe₂ from the Materials Project"], "adds_to_formation_energy_eV": 0.94}, "capture_of_a_carrier": {"charge_before": 1, "captures": "hole", "zero_phonon_line_eV": 1.26, "relaxation_energy_eV": 1.18, "mean_phonon_energy_meV": 11, "huang_rhys_factor": 106.2, "classical_barrier_to_nonradiative_capture_eV": 0.0, "emission_peak_if_radiative_eV": null, "emission_width_at_300_K_eV": null}}, "structure": {"cell": {"a": 6.387, "c": 12.766}, "sites": [["Mg", "2a", 0, 0, 0], ["Cd", "2b", 0, 0, 0.5], ["Cd", "2c", 0, 0.5, 0.25], ["Zn", "2d", 0, 0.5, 0.75], ["Te", "8g", 0.2345, 0.2593, 0.8711]], "relaxed_in": "r²SCAN+rVV10", "starting_structure": "a calculated one from the Open Quantum Materials Database"}, "ground_state": {"method": "r²SCAN+rVV10", "program": "our DFT code", "energy_above_hull_meV_per_atom": 8, "magnetic_order": "none"}, "notes_on_the_results": {"notes": ["Aligned by the mean electrostatic potential, HSE06's valence-band top lies 0.25 eV below r²SCAN+rVV10's, and its conduction-band bottom 0.16 eV above r²SCAN+rVV10's, whose gap is 1.74 eV with the supercell's settings. These values leave out spin–orbit coupling, which narrows the ground state's gap by 0.26 eV. Unless it is said below, a deep level stays put while those edges move, so its depth changes by that edge's shift.", "The level (+2/0) takes more than one electron at once (negative U), and there the charge +1 lies 0.43 eV higher. The level (0/−2) takes more than one electron at once (negative U), and there the charge −1 lies 0.12 eV higher.", "At a charge of +2, its nearest Zn (at first 2.64 Å away) moves about 0.7 Å outwards, its nearest Mg (at first 2.77 Å away) moves about 0.6 Å outwards, and its 2 nearest Cd (at first 2.82 Å away) move about 0.65 Å outwards. At a charge of 0, its nearest Zn (at first 2.64 Å away) moves about 0.7 Å outwards, its nearest Mg (at first 2.77 Å away) moves about 0.35 Å inwards, and its 2 nearest Cd (at first 2.82 Å away) move about 0.8 Å inwards. At a charge of −2, one Cd atom nearby moves 1.6 Å towards the site, and then has 1 Zn at 2.61 Å, 2 Te at 3.09 to 3.14 Å and 1 Cd at 3.23 Å, while one other Cd atom moves 1.1 Å towards the site.", "These energies put the crystal 8 meV per atom above its competing phases of other formulas, which is within the functional's error, so it is taken as level with them, which narrows the chemical potentials' range or fixes them.", "At a charge of +1 the defect can capture a hole from the valence-band top, which frees 1.26 eV. The atoms then move, by 14.0 amu^½ Å in mass-weighted distance, and give 1.18 eV to phonons, so the emission peaks at 0.07 eV. Of that relaxation, 0.10 eV is the correction for the cell's size, mostly for the ions' polarisation beyond it. The motion and its forces are only those within the cell. By the forces that set off that motion, the phonons' mean energy is 11 meV, and so the Huang–Rhys factor is 106. That makes the band 0.27 eV wide at half its height in the cold, and 0.59 eV at 300 K. The two states' parabolas cross 0.00 eV up, which is the classical barrier to capture without light. Any error in HSE06's gap passes into these energies. This capture is at the level (+2/+1), 1.26 eV above the valence-band top and 0.88 eV below the conduction-band bottom. That isn't among the levels above, since the state at a charge of +1 misses being stable by 0.43 eV where it comes nearest. In that state, with one unpaired electron and 36% of the atoms' spin on one Cd, its nearest Zn (at first 2.64 Å away) moves about 0.65 Å outwards, its nearest Mg (at first 2.77 Å away) moves about 0.15 Å inwards, and its 2 nearest Cd (at first 2.82 Å away) move by up to 0.6 Å outwards and 0.4 Å inwards. Stiff modes rule the phonons' mean energy, so the Huang–Rhys factor is a lower bound. By these energies so much of what the capture frees goes to phonons that it would hardly give light, so its peak and width are only for information. In our tests in GaN, this method's emission peaks were 0.15 to 0.9 eV too low.", "That near the conduction-band bottom, and at so high a charge, (0/−2) may not lie in the gap at all, given the error of the correction for the cell's size."]}, "run_times": {"this_property": ["Our DFT code, r²SCAN single point, 2 runs (8 atoms): 14 s (128 k-points) and 20 s (32 k-points) on 4 vCPUs.", "Our DFT code, r²SCAN single point with band energies (8 atoms, 32 k-points, bands at 49 k-points): 5 s on 16 vCPUs (AMD EPYC).", "Our DFT code, r²SCAN single point with band energies, 2 runs (8 atoms): 6 s (75 k-points, bands at 4 k-points) and 12 s (32 k-points, bands at 13 k-points) on 4 vCPUs.", "Our DFT code, HSE06 single point with band energies (8 atoms, 32 k-points, bands at 1 k-point): 43 s on 16 vCPUs (Intel Xeon).", "Our DFT code, r²SCAN DFPT Γ-point phonons, permittivity and Born charges with their ground state (8 atoms, 75 k-points, 7×7×7 k-mesh for the density and further k-points of its own for the field's response): 3.4 min on 4 vCPUs (Intel Xeon 6975P-C).", "pydefect, finite-size charge corrections, 16 runs: 1 to 3 s each on 4 vCPUs, summing to 31 s.", "Its runs, timed or not, include those on the perfect crystal, and any on an element, but not those behind its hull of competing phases."]}}